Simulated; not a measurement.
{"series": "F on As's site in different crystals", "what_changes": "the host, in order of its band gap", "about": "These values are gathered from the members' own records, and the series may have further members that aren't given here. A pair of members is compared in the methods that have both. The methods disagree on it if two put it in opposite orders, each by more than any stated margin, and it's otherwise too close to tell if one is within that margin. Signs are counted likewise. A percentage is null where the mean size is within the margin. Agreement between methods doesn't show that they're right.", "quantities": [{"quantity": "the donor level, at which it stops being positive, in eV below the conduction-band bottom", "methods_and_checks": ["Each member is one guest atom in a supercell at one k-point, corrected for the cell's size, and usually by a larger cell in r²SCAN, which in narrow gaps has four. With VASP its structures were searched for in PBEsol and relaxed in r²SCAN, with rVV10 where that is named. The hybrids HSE06 and DD-RSH-CAM, in our DFT code, start mainly from those and from each other's, and r²SCAN's levels are set against HSE06's band edges, so the three aren't independent. Spin–orbit coupling is left out. Where an element has several sites, members may be on different ones. A value that isn't settled is left out, and the members' own records have further doubts. On 104 measured levels r²SCAN was 14% of the gap off on average, which passed our mark. It missed on 3d metals on a site and in Ge. On 105 measured levels HSE06 was 13% of the gap off on average, which passed our mark. It missed on 3d metals on a site, on interstitials and in Ge. On 98 measured levels DD-RSH-CAM was 16% of the gap off on average, which passed our mark. It missed on 3d metals on a site, on interstitials, in Ge, on single acceptors, on interstitial hydrogen and on 3d metals. The tests of the method as it's run here weren't blind: the calculation, and our rules for which values count, were refined after results on those cases had been seen, though nothing was fitted to them. In earlier blind tests against measurement, all three passed our mark on hydrogen and missed it on single donors, and r²SCAN passed it on 3d metals and missed it on single acceptors. A level in the gap is never negative, so the tally of signs says nothing here."], "members": [{"member": "InAs (F-43m)", "note": "It is (+2/0) in r²SCAN+rVV10. It isn't settled in HSE06 and DD-RSH-CAM.", "r²SCAN+rVV10": 0.11}, {"member": "In3AlAs4 (P-43m)", "note": "It is (+2/0) in each method.", "r²SCAN+rVV10": 0.66, "HSE06": 0.52, "DD-RSH-CAM": 0.68}, {"member": "GaAs (F-43m)", "note": "It is (+2/0) in each method. It was also given starting structures that our other runs suggested, which other members may have lacked.", "r²SCAN": 0.91, "HSE06": 0.81, "DD-RSH-CAM": 1.1}, {"member": "Al2SbAs (P-4m2)", "note": "It is (+2/0) in each method.", "r²SCAN+rVV10": 0.98, "HSE06": 0.93, "DD-RSH-CAM": 1.01}, {"member": "Ga7AlAs8 (F-43m)", "note": "It is (+2/0) in each method.", "r²SCAN": 0.92, "HSE06": 0.83, "DD-RSH-CAM": 1.12}, {"member": "Al4Sb3As (P-43m)", "note": "It is (+2/0) in each method.", "r²SCAN+rVV10": 1.0, "HSE06": 0.96, "DD-RSH-CAM": 1.01}, {"member": "Ga3AlAs4 (P-43m)", "note": "It is (+2/0) in each method.", "r²SCAN": 1.02, "HSE06": 0.94, "DD-RSH-CAM": 1.22}, {"member": "BAs (F-43m)", "r²SCAN": 1.19, "HSE06": 1.21, "DD-RSH-CAM": 1.25}, {"member": "Al8SbAs7 (F-43m)", "note": "It is (+2/0) in each method.", "r²SCAN": 1.04, "HSE06": 1.05, "DD-RSH-CAM": 1.13}, {"member": "GaAlAs2 (P-4m2)", "note": "It is (+2/0) in each method.", "r²SCAN": 1.18, "HSE06": 1.12, "DD-RSH-CAM": 1.32}, {"member": "AlAs (F-43m)", "note": "It is (+2/0) in each method.", "r²SCAN": 1.23, "HSE06": 1.22, "DD-RSH-CAM": 1.32}, {"member": "InAl3As4 (P-43m)", "note": "It is (+2/0) in each method.", "r²SCAN": 1.54, "HSE06": 1.51, "DD-RSH-CAM": 1.6}], "agreement": {"margin": 0.05, "all methods": {"on_each_member's_sign": {"agree": 11, "disagree": 0}, "on_each_pair's_order": {"agree": 40, "disagree": 6, "too_close_to_tell": 9}}, "DD-RSH-CAM against HSE06": {"on_each_member's_sign": {"agree": 11, "disagree": 0}, "on_each_pair's_order": {"agree": 40, "disagree": 6, "too_close_to_tell": 9}, "mean_difference": 0.151, "mean_absolute_difference_as_percent_of_the_mean_size": 15.0, "mean_absolute_difference_in_changes_between_members_as_percent_of_their_mean_size": 38.0}, "r²SCAN against HSE06": {"on_each_member's_sign": {"agree": 8, "disagree": 0}, "on_each_pair's_order": {"agree": 23, "disagree": 0, "too_close_to_tell": 5}, "mean_difference": 0.0425, "mean_absolute_difference_as_percent_of_the_mean_size": 4.6, "mean_absolute_difference_in_changes_between_members_as_percent_of_their_mean_size": 20.4}, "r²SCAN+rVV10 against HSE06": {"on_each_member's_sign": {"agree": 3, "disagree": 0}, "on_each_pair's_order": {"agree": 2, "disagree": 0, "too_close_to_tell": 1}, "mean_difference": 0.0767, "mean_absolute_difference_as_percent_of_the_mean_size": 9.5, "mean_absolute_difference_in_changes_between_members_as_percent_of_their_mean_size": 22.7}}}, {"quantity": "the acceptor level, at which it turns negative, in eV above the valence-band top", "methods_and_checks": ["Each member is one guest atom in a supercell at one k-point, corrected for the cell's size, and usually by a larger cell in r²SCAN, which in narrow gaps has four. With VASP its structures were searched for in PBEsol and relaxed in r²SCAN, with rVV10 where that is named. The hybrids HSE06 and DD-RSH-CAM, in our DFT code, start mainly from those and from each other's, and r²SCAN's levels are set against HSE06's band edges, so the three aren't independent. Spin–orbit coupling is left out. Where an element has several sites, members may be on different ones. A value that isn't settled is left out, and the members' own records have further doubts. On 104 measured levels r²SCAN was 14% of the gap off on average, which passed our mark. It missed on 3d metals on a site and in Ge. On 105 measured levels HSE06 was 13% of the gap off on average, which passed our mark. It missed on 3d metals on a site, on interstitials and in Ge. On 98 measured levels DD-RSH-CAM was 16% of the gap off on average, which passed our mark. It missed on 3d metals on a site, on interstitials, in Ge, on single acceptors, on interstitial hydrogen and on 3d metals. The tests of the method as it's run here weren't blind: the calculation, and our rules for which values count, were refined after results on those cases had been seen, though nothing was fitted to them. In earlier blind tests against measurement, all three passed our mark on hydrogen and missed it on single donors, and r²SCAN passed it on 3d metals and missed it on single acceptors. A level in the gap is never negative, so the tally of signs says nothing here."], "members": [{"member": "InAs (F-43m)", "note": "None is counted, though there may be one, in r²SCAN+rVV10. It isn't settled in HSE06 and DD-RSH-CAM."}, {"member": "In3AlAs4 (P-43m)", "note": "None was found in each method."}, {"member": "GaAs (F-43m)", "note": "It is (0/−2) in each method. It was also given starting structures that our other runs suggested, which other members may have lacked.", "r²SCAN": 1.24, "HSE06": 1.33, "DD-RSH-CAM": 1.41}, {"member": "Al2SbAs (P-4m2)", "note": "None is counted, though there may be one, in each method."}, {"member": "Ga7AlAs8 (F-43m)", "note": "None is counted, though there may be one, in each method."}, {"member": "Al4Sb3As (P-43m)", "note": "It is (0/−2) in each method.", "r²SCAN+rVV10": 1.24, "HSE06": 1.2, "DD-RSH-CAM": 1.2}, {"member": "Ga3AlAs4 (P-43m)", "note": "It is (0/−2) in each method.", "r²SCAN": 1.4, "HSE06": 1.45, "DD-RSH-CAM": 1.49}, {"member": "BAs (F-43m)", "r²SCAN": 1.13, "HSE06": 1.22, "DD-RSH-CAM": 1.31}, {"member": "Al8SbAs7 (F-43m)", "note": "None was found in each method."}, {"member": "GaAlAs2 (P-4m2)", "note": "It is (0/−2) in each method.", "r²SCAN": 1.48, "HSE06": 1.52, "DD-RSH-CAM": 1.6}, {"member": "AlAs (F-43m)", "note": "None was found in HSE06. None is counted, though there may be one, in r²SCAN.", "DD-RSH-CAM": 2.18}, {"member": "InAl3As4 (P-43m)", "note": "It is (0/−2) in HSE06 and DD-RSH-CAM.", "r²SCAN": 1.99, "HSE06": 1.97, "DD-RSH-CAM": 2.01}], "agreement": {"margin": 0.05, "all methods": {"on_each_member's_sign": {"agree": 6, "disagree": 0}, "on_each_pair's_order": {"agree": 14, "disagree": 0, "too_close_to_tell": 1}}, "HSE06 against DD-RSH-CAM": {"on_each_member's_sign": {"agree": 6, "disagree": 0}, "on_each_pair's_order": {"agree": 14, "disagree": 0, "too_close_to_tell": 1}, "mean_difference": -0.055, "mean_absolute_difference_as_percent_of_the_mean_size": 3.7, "mean_absolute_difference_in_changes_between_members_as_percent_of_their_mean_size": 12.2}, "r²SCAN against DD-RSH-CAM": {"on_each_member's_sign": {"agree": 5, "disagree": 0}, "on_each_pair's_order": {"agree": 10, "disagree": 0}, "mean_difference": -0.116, "mean_absolute_difference_as_percent_of_the_mean_size": 7.4, "mean_absolute_difference_in_changes_between_members_as_percent_of_their_mean_size": 25.2}}}, {"quantity": "formation energy from the elements at 0 K, with the Fermi level in mid-gap, in eV", "methods_and_checks": ["The guest comes from its element at 0 K, and any atom that it replaces returns to its own, so no compound limits their chemical potentials. The Fermi level is in the middle of HSE06's gap, and each method has its own lowest charge there. The elements have r²SCAN's structures and magnetic orders in each method, but for weak moments and moves worth under 0.05 eV, and any change that r²SCAN found in a larger supercell is added in each. Unless it's noted otherwise, the r²SCAN and rev-vdW-DF2 values are VASP's, shifted by our DFT code's difference from it on single points in r²SCAN. The HSE06 value comes from the same code and supercells as its levels, with no dispersion forces. The rev-vdW-DF2 value comes from single points in VASP on r²SCAN's structures and spins, at each charge within 0.5 eV of the lowest in r²SCAN. HSE06's and rev-vdW-DF2's formation energies haven't been checked against measurements."], "members": [{"member": "InAs (F-43m)", "note": "The charge in mid-gap is +2 in r²SCAN+rVV10, 0 in rev-vdW-DF2.", "r²SCAN+rVV10": -1.75, "rev-vdW-DF2": -1.89}, {"member": "In3AlAs4 (P-43m)", "r²SCAN+rVV10": -2.21, "HSE06": -2.03, "rev-vdW-DF2": -2.53}, {"member": "GaAs (F-43m)", "note": "It was also given starting structures that our other runs suggested, which other members may have lacked.", "r²SCAN": -0.71, "HSE06": -0.54, "rev-vdW-DF2": -1.12}, {"member": "Al2SbAs (P-4m2)", "r²SCAN+rVV10": -1.5, "HSE06": -1.31, "rev-vdW-DF2": -1.81}, {"member": "Ga7AlAs8 (F-43m)", "r²SCAN": -1.27, "HSE06": -1.12, "rev-vdW-DF2": -1.71}, {"member": "Al4Sb3As (P-43m)", "r²SCAN+rVV10": -1.08, "HSE06": -0.89, "rev-vdW-DF2": -1.43}, {"member": "Ga3AlAs4 (P-43m)", "r²SCAN": -1.24, "HSE06": -1.11, "rev-vdW-DF2": -1.63}, {"member": "BAs (F-43m)", "r²SCAN": 1.38, "HSE06": 1.89, "rev-vdW-DF2": 1.26}, {"member": "Al8SbAs7 (F-43m)", "r²SCAN": -1.57, "HSE06": -1.44, "rev-vdW-DF2": -1.92}, {"member": "GaAlAs2 (P-4m2)", "r²SCAN": -1.47, "HSE06": -1.31, "rev-vdW-DF2": -1.86}, {"member": "AlAs (F-43m)", "r²SCAN": -1.05, "HSE06": -0.93, "rev-vdW-DF2": -1.45}, {"member": "InAl3As4 (P-43m)", "r²SCAN": -1.59, "HSE06": -1.43, "rev-vdW-DF2": -1.95}], "agreement": {"margin": 0.1, "all methods": {"on_each_member's_sign": {"agree": 12, "disagree": 0}, "on_each_pair's_order": {"agree": 50, "disagree": 0, "too_close_to_tell": 8}}, "HSE06 against rev-vdW-DF2": {"on_each_member's_sign": {"agree": 11, "disagree": 0}, "on_each_pair's_order": {"agree": 48, "disagree": 0, "too_close_to_tell": 7}, "mean_difference": 0.539, "mean_absolute_difference_as_percent_of_the_mean_size": 31.8, "mean_absolute_difference_in_changes_between_members_as_percent_of_their_mean_size": 5.8}, "r²SCAN against rev-vdW-DF2": {"on_each_member's_sign": {"agree": 8, "disagree": 0}, "on_each_pair's_order": {"agree": 24, "disagree": 0, "too_close_to_tell": 4}, "mean_difference": 0.357, "mean_absolute_difference_as_percent_of_the_mean_size": 22.2, "mean_absolute_difference_in_changes_between_members_as_percent_of_their_mean_size": 9.6}, "r²SCAN+rVV10 against rev-vdW-DF2": {"on_each_member's_sign": {"agree": 4, "disagree": 0}, "on_each_pair's_order": {"agree": 5, "disagree": 0, "too_close_to_tell": 1}, "mean_difference": 0.28, "mean_absolute_difference_as_percent_of_the_mean_size": 14.6, "mean_absolute_difference_in_changes_between_members_as_percent_of_their_mean_size": 18.9}}}]}